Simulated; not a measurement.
{"formula": "Ti3O5", "space_group": "C2/c", "property": "a calculation that gave no result", "of": {"calculation": "a core-hole calculation", "settings": {"element": "O", "functional": "r2scan+u"}}, "method": {"name": "a core-hole calculation in r²SCAN+U, for the crystal as relaxed in r²SCAN+U (U = 1.4 eV on Ti)", "program": "dft"}, "notes": ["The remaining notes are on the crystal's structure and ground state.", "A real form can lie above another if it is made at high pressure or temperature. DFT can also misrank two forms, as r²SCAN puts rutile above anatase, and hcp Co above bcc.", "r²SCAN+U can choose the wrong magnetic order, or give one to a crystal that really has none.", "A U can give moments to a compound with one d electron that really has none, as it does the metal SrVO₃, and VO₂, whose ions really pair."], "caution": "The crystal's structure or ground state is in some doubt; see the notes after the results.", "structure": {"cell": {"a": 10.406, "b": 5.056, "c": 7.191, "beta": 112.79}, "sites": [["Ti", "4a", 0, 0, 0], ["Ti", "8f", 0.1324, 0.4899, 0.227], ["O", "4e", 0, 0.1877, 0.25], ["O", "8f", 0.0744, 0.3348, 0.942], ["O", "8f", 0.1849, 0.1469, 0.6538]], "relaxed_in": "r²SCAN+U (U = 1.4 eV on Ti)", "starting_structure": "a measured one from the Crystallography Open Database"}, "ground_state": {"method": "r²SCAN+U", "program": "dft", "energy_above_hull_meV_per_atom": 14, "magnetic_order": "ferromagnetic", "kind_of_order_is_decided_in_this_method": false}, "notes_on_the_results": {"notes": ["The DFT code gave no binding energy, since with the hole the supercell's moments or occupations changed by more than it allows for a hole.", "The remaining notes are on the crystal's structure and ground state.", "The crystal lies 14 meV per atom above another structure of this formula, one from our own calculations in space group Cmc2_1.", "The magnetic order is undecided, since the lowest states are too close to rank with confidence."]}, "run_times": {"this_calculation": ["r²SCAN+U single point (16 atoms, 48 k-points, spin-polarised): 13 s on 4 vCPUs (AMD EPYC).", "r²SCAN+U ΔSCF core-level binding energy from a ground state and a core-hole run, 2 runs (64 atoms, 12 k-points, spin-polarised): 3.1 to 3.7 min each on 16 vCPUs (AMD EPYC).", "r²SCAN+U ΔSCF core-level binding energy from a ground state and a core-hole run, with its final state rejected (64 atoms, 12 k-points, spin-polarised): 24 min on 16 vCPUs (AMD EPYC).", "Together these used 8.1 vCPU-hours."]}}